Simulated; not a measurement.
{"formula": "Ca2LaNbO6", "space_group": "R3", "property": "spin–orbit splittings at the band edges", "method": {"name": "r²SCAN with spin–orbit coupling", "program": "dft", "known_error": "In our tests on 11 semiconductors with no atom heavier than tellurium, r²SCAN's split-off energies were typically 5% under the measured ones (in Carrier and Wei, arXiv:cond-mat/0403409), while its gaps are usually too narrow, and its spin splittings have had only one test against measurement (Sakano et al., arXiv:1205.3005)."}, "notes": ["The bands, and so the gap, were made self-consistent with spin–orbit coupling, with no atom moved.", "Coordinates of k are in the reciprocal axes of the conventional cell.", "The remaining notes are on the crystal's structure and ground state.", "The crystal lies 60 meV per atom above another structure of this formula, one built by analogy with a form of Ca₂NdNbO₆, in space group Pc.", "In a wide-gap oxide of Ti, V, Nb, Ta, Mo or W, the gap in r²SCAN is typically 0 to 15% below the measured edge of absorption, by our tests."], "structure": {"cell": {"a": 5.771, "c": 14.967}, "sites": [["Ca", "3a", 0, 0, 0], ["Ca", "3a", 0, 0, 0.4956], ["La", "3a", 0, 0, 0.2241], ["Nb", "3a", 0, 0, 0.71], ["O", "9b", 0.0163, 0.3926, 0.4383], ["O", "9b", 0.066, 0.6712, 0.2839]], "relaxed_in": "r²SCAN", "starting_structure": "a calculated one from the Alexandria database"}, "values": {"r²SCAN_gap_without_the_coupling_eV": 4.24, "r²SCAN_gap_with_the_coupling_eV": 4.18, "valence_top_at": "near k = (0.48, −0.45, 0.46)", "conduction_bottom_at": "near k = (0.54, −0.21, 0.75)", "valence_spin_splitting_meV": 55, "conduction_spin_splitting_meV": 39}, "ground_state": {"method": "r²SCAN", "program": "dft", "energy_above_hull_meV_per_atom": 60, "magnetic_order": "none"}, "notes_on_the_results": {"notes": ["Without the coupling, neither edge is a threefold level that lies clear of the other bands, so no split-off energy is given.", "Spins at the valence edge: the band's two branches lie 55 meV apart. The edge is a valley away from the k-points at which time reversal makes them meet, so it has no linear coefficient. Of such points the band comes nearest to the edge at the zone-boundary point k = (0, 0.5, 1), 79 meV lower, near which its branches part by 2αk, with α of 0.42 eV Å along [1 1 1], 0.09 roughly along [2 1 0], and next to nothing at right angles to both.", "Spins at the conduction edge: the band's two branches lie 39 meV apart. The edge is a valley away from the k-points at which time reversal makes them meet, so it has no linear coefficient. Of such points the band comes nearest to the edge at the zone-boundary point k = (0.5, 0, 0.5), 47 meV higher, near which its branches part by 2αk, with α of 0.22 eV Å roughly along [3 2 0], 0.09 roughly along [2 −2 1], and next to nothing at right angles to both."]}, "run_times": {"this_property": ["r²SCAN+SOC single point with band energies (10 atoms, 4×4×4 k-mesh, with a search for the band edges over many further k-points): 18 s on 16 vCPUs (AMD EPYC)."]}}